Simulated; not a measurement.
{"formula": "Bi10Mo3O24", "space_group": "C2", "property": "vacancy", "of": {"defect": "Bi vacancy", "site": ["Bi", "4c", 0.2397, 0.4764, 0.8126], "charge": 0}, "method": {"name": "r²SCAN supercell, relaxed in a fixed cell", "program": "dft", "known_error": "In 25 pure metals the vacancy's energy was 0.3 eV from the measured one on average and up to 1.1 eV off, and five vacancies other than O's in compounds with a gap were 0.2 to 1.1 eV too low; no alloy or metallic compound was checked, and of magnetic compounds only two oxides, whose O vacancies were 0.3 and 0.9 eV too high."}, "notes": ["It is in a supercell of 74 atoms that repeats every 10.4 Å.", "In the compound the chemical potential of Bi is at most its element's, and wherever it is lower, the vacancy costs less by as much.", "Only the neutral defect was calculated, though in a crystal with a gap a charged one may cost less.", "An element's sites are numbered in the order in which the structure lists them.", "The values leave out spin–orbit coupling.", "The remaining notes are on the crystal's structure and ground state.", "With spin–orbit coupling a gap in r²SCAN is usually too narrow, so it needn't be nearer the real one than the gap without."], "caution": "The crystal's structure or ground state is in some doubt; see the notes after the results.", "structure": {"cell": {"a": 23.734, "b": 5.658, "c": 8.729, "beta": 95.89}, "sites": [["Bi", "4c", 0.0367, 0.0003, 0.324], ["Bi", "4c", 0.0759, 0.5, 0.5907], ["Bi", "4c", 0.1483, 0.4789, 0.2475], ["Bi", "4c", 0.1929, 0.9182, 0.5458], ["Bi", "4c", 0.2397, 0.4764, 0.8126], ["Mo", "2a", 0, 0.5169, 0], ["Mo", "4c", 0.1265, 0.9575, 0.9251], ["O", "2b", 0, 0.2047, 0.5], ["O", "2b", 0, 0.7186, 0.5], ["O", "4c", 0.0102, 0.3472, 0.8353], ["O", "4c", 0.06, 0.6987, 0.0512], ["O", "4c", 0.0757, 0.892, 0.7666], ["O", "4c", 0.1029, 0.2669, 0.405], ["O", "4c", 0.1086, 0.1364, 0.0813], ["O", "4c", 0.1084, 0.7557, 0.4247], ["O", "4c", 0.171, 0.7153, 0.9892], ["O", "4c", 0.1757, 0.1386, 0.8372], ["O", "4c", 0.1757, 0.5725, 0.6438], ["O", "4c", 0.222, 0.7493, 0.3478], ["O", "4c", 0.2231, 0.2642, 0.313]], "relaxed_in": "r²SCAN", "starting_structure": "a calculated one from the Materials Project"}, "values": {"formation_energy_with_its_atom_put_in_its_element_eV": 4.62, "the_same_with_no_atom_moved_eV": 8.06, "element_as": "rhombohedral Bi (space group R-3m)", "change_of_net_moment_muB": 1.0}, "ground_state": {"method": "r²SCAN", "program": "dft", "energy_above_hull_meV_per_atom": 0, "magnetic_order": "none"}, "notes_on_the_results": {"notes": ["Of the sites that DFT relaxed, the cheapest is Bi5.", "Relaxing moves the nearest atoms: 4 O by between 0.43 Å inwards and 0.56 Å outwards. That counts only the distance from the site, and the whole move is up to 1.74 Å. The distances that shorten by 0.4 Å or more, to under 3.6 Å, are 1 O–O from 2.63 to 1.32 Å, 1 Bi–O from 2.84 to 2.29 Å, 1 Bi–O from 2.96 to 2.30 Å, 1 Bi–O from 3.07 to 2.33 Å, 1 Mo–O from 3.56 to 3.05 Å, 1 Bi–O from 4.78 to 3.20 Å and 5 more, which may include new bonds. One further Bi atom moves by 0.6 Å.", "The crystal's gap in r²SCAN is 3.04 eV, and the vacancy leaves 1.0 electrons in it, about 0.6 eV above the valence band, and 1.0 electrons in it, about 1.0 eV above the valence band, and 1.0 empty states in it, about 2.0 eV above the valence band.", "One O lies 7.4 Å away, about as far as the supercell reaches, yet its bond to one Bi, which is 6.7 Å from the defect, goes from 2.44 to 2.60 Å. So the distortion may be that of the defect and its copies together, and a lone one's may differ. A learned potential (PET-OMat) gave DFT its first guesses. It also pushed the atoms around this vacancy to look for other minima, and the lowest that it reached in that way led DFT to the form that counts. Such a search can miss a still lower one. Eight further starting structures for DFT, on two of the sites, had a new bond between two of the vacancy's anions. Those gave no clearly lower form. Also relaxed: Bi5 from a starting structure with bonded anions, 0.57 eV higher (its largest move is O's 1.18 Å, its shortest new contact is O–O at 1.31 Å and its highest filled level lies about 0.4 eV above the valence band); Bi3 from a pushed guess, 0.82 eV higher (its largest move is O's 1.71 Å, its shortest new contact is O–O at 1.31 Å and its highest filled level lies about 0.7 eV above the valence band); Bi5 from a starting structure with bonded anions, 1.07 eV higher (its largest move is O's 1.76 Å, its shortest new contact is O–O at 1.31 Å and its highest filled level lies about 0.7 eV above the valence band); Bi4 from a pushed guess, 1.32 eV higher; Bi3 from a starting structure with bonded anions, 1.34 eV higher; Bi3 from a starting structure with bonded anions, 1.37 eV higher; Bi5 from a starting structure with bonded anions, 1.43 eV higher; Bi4 from its first guess, 1.59 eV higher; Bi5 from its first guess, 1.61 eV higher; Bi3 from its first guess, 1.72 eV higher; Bi3 from a starting structure with bonded anions, 1.91 eV higher; Bi3 from the undistorted crystal, 1.96 eV higher. Further sites were relaxed only with that potential, which can't rule out Bi2 and Bi1.", "The remaining notes are on the crystal's structure and ground state.", "The ground state's band edges weren't searched for again with spin–orbit coupling, so its gap with that may be too wide.", "Without spin–orbit coupling, a wide gap in r²SCAN of an oxide of Bi is typically within about 10% of the measured edge of absorption."]}, "run_times": {"this_property": ["The learned potential PET-OMat, relaxations of a supercell with a vacancy (73 atoms, 5 defect positions): 3.0 min on 16 vCPUs (AMD EPYC).", "r²SCAN relaxation in a fixed cell, 35 runs (8 k-points): from 61 s (73 atoms, 9 steps) to 4.8 min (73 atoms, spin-polarised, 19 steps) on 16 vCPUs (AMD EPYC), summing to 77 min.", "r²SCAN single point, 39 runs: from 31 s (37 atoms, 36 k-points) to 2.0 min (73 atoms, 18 k-points, spin-polarised) on 16 vCPUs (AMD EPYC), summing to 38 min.", "r²SCAN single point (37 atoms, 16 k-points): 52 s on 4 vCPUs (Intel Xeon).", "Together these used 32 vCPU-hours.", "Its runs, timed or not, include those on the perfect crystal, but not any shared ones behind its element's energy."]}}